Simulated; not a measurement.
{"formula": "Y3Sc4Se8", "space_group": "C2/m", "property": "relaxed structure and formation energy", "method": {"name": "r²SCAN", "program": "dft", "known_error": "On compounds other than oxides and halides in our tests, it missed measured formation enthalpies by 0.06 eV per atom and volumes by 1.6% on average. Its competing phases and elements may have used any of our builds. Put on one zero, their energies agreed within 0.13 meV per atom in nine of ten, but about one magnetic run in fifty ended in another state."}, "notes": ["A learned potential took the relaxation's first steps, and DFT finished it. No distortion of lower symmetry was looked for, except any that an order of spins or orbitals brings, so the crystal may be unstable against one.", "The hull is built from a list of measured and predicted phases of these elements, in the same method. Most of those were relaxed by a learned potential and then loosely by DFT, which in a few left the potential's cell as it was.", "In our tests the cohesive energies of 22 transition metals missed by 0.4 eV per atom on average, and a compound carries its elements' errors in proportion.", "The states at the Fermi level are averaged over about 0.1 eV.", "A label such as Y1 counts that element's sites, in the structure's order.", "The formation energy is relative to hcp Y (ferromagnetic in r²SCAN, unlike the real metal; the moments lower that metal by about 40 meV per Y atom), hcp Sc (ferromagnetic in r²SCAN, unlike the real metal; the moments lower that metal by about 40 meV per Sc atom) and trigonal Se.", "Our list of phases has no other structure of this formula, so none was compared."], "structure": {"cell": {"a": 11.184, "b": 11.177, "c": 7.879, "beta": 134.73}, "sites": [["Y", "2a", 0, 0, 0], ["Y", "4f", 0.25, 0.25, 0.5], ["Sc", "2b", 0, 0.5, 0], ["Sc", "2d", 0, 0.5, 0.5], ["Sc", "4e", 0.25, 0.25, 0], ["Se", "4g", 0, 0.255, 0], ["Se", "4h", 0, 0.2525, 0.5], ["Se", "4i", 0.2574, 0, 0.0049], ["Se", "4i", 0.2573, 0, 0.5099]], "relaxed_in": "r²SCAN", "before_relaxation": {"source": "a calculated one from the Alexandria database", "space_group": "C2/m", "cell": {"a": 11.212, "b": 11.22, "c": 7.899, "beta": 134.75}, "sites": [["Y", "2a", 0, 0, 0], ["Y", "4f", 0.25, 0.25, 0.5], ["Sc", "2b", 0, 0.5, 0], ["Sc", "2d", 0, 0.5, 0.5], ["Sc", "4e", 0.25, 0.25, 0], ["Se", "4g", 0, 0.2553, 0], ["Se", "4h", 0, 0.2515, 0.5], ["Se", "4i", 0.2565, 0, 0.0026], ["Se", "4i", 0.2565, 0, 0.5104]]}}, "values": {"formation_energy_eV_per_atom": -1.975, "energy_above_hull_meV_per_atom": 28, "cohesive_energy_eV_per_atom": 5.22, "band_gap_eV": 0.0, "states_at_fermi_level_per_eV_per_atom": 0.47, "unenhanced_sommerfeld_coefficient_mJ_per_K2_per_mol_of_atoms": 1.11, "density_g_per_cm3": 5.12, "volume_Å3_per_atom": 23.32, "magnetic_order": "none", "dimensions_of_bonding": 3, "is_polar": false, "nearest_neighbours_Å": {"Sc–Se": 2.74, "Y–Se": 2.79}, "neighbours": {"Y1": "6 Se at 2.85 Å [YSe₆ octahedron]", "Y2": "6 Se (2 at 2.79 and 4 at 2.80 Å) [YSe₆ octahedron]", "Sc1": "6 Se at 2.74 Å [ScSe₆ octahedron]", "Sc2": "6 Se at 2.77 Å [ScSe₆ octahedron]", "Sc3": "6 Se (2 at 2.79 and 4 at 2.80 Å) [ScSe₆ octahedron]", "Se1": "3 Sc (1 at 2.74 and 2 at 2.80 Å) and 3 Y (2 at 2.80 and 1 at 2.85 Å)", "Se2": "3 Sc (1 at 2.77 and 2 at 2.80 Å) and 2 Y at 2.80 Å", "Se3": "4 Sc (1 at 2.74, 1 at 2.77 and 2 at 2.79 Å) and 1 Y at 2.85 Å", "Se4": "2 Sc at 2.74 and 2.77 Å and 3 Y (2 at 2.79 and 1 at 2.85 Å)"}, "shortest_distances_of_other_pairs_Å": {"Y–Sc": 3.94, "Sc–Sc": 3.94, "Y–Y": 3.95}, "lowest_mixture_of_other_formulas": [{"formula": "Y5Se6", "space_group": "C2/m", "share_of_atoms": 0.44, "formation_energy_eV_per_atom": -2.145, "structure_is_from": "Alexandria"}, {"formula": "Sc5Se6", "space_group": "C2/m", "share_of_atoms": 0.293, "formation_energy_eV_per_atom": -1.941, "structure_is_from": "Alexandria"}, {"formula": "ScSe", "space_group": "P6_3/mmc", "share_of_atoms": 0.267, "formation_energy_eV_per_atom": -1.836, "structure_is_by_analogy": true}], "energy_above_that_mixture_meV_per_atom": 28}, "notes_on_the_results": {"notes": ["Through its 6 Se, Y1 shares edges with 4 Y and 6 Sc, and corners with 6 Sc. Through its 6 Se, Y2 shares edges with 2 Y and 8 Sc, and corners with 6 Y (Y–Se–Y 177 to 179°). Through its 6 Se, Sc1 shares edges with 4 Y and 6 Sc, and corners with 6 Y. Through its 6 Se, Sc2 shares edges with 6 Y and 6 Sc. Through its 6 Se, Sc3 shares edges with 6 Y and 4 Sc, and corners with 6 Sc (Sc–Se–Sc 177 to 179°).", "The ScSe in the mixture lies 33 meV per atom below a measured form, which is in space group Fm-3m (COD 1537916).", "No lower state came from starting with parallel or opposed spins."]}, "run_times": {"relaxation_and_ground_state": ["The learned potential PET-MAD, first guess at the structure, which DFT may not use (15 atoms): 16 s on 4 vCPUs (AMD EPYC).", "r²SCAN single point (15 atoms, 3×3×3 k-mesh, spin-polarised): 20 s on 4 vCPUs (Intel Xeon).", "r²SCAN single point, 12 runs: from 8 s (15 atoms, 5×5×5 k-mesh, light settings) to 81 s (30 atoms, 64 k-points, spin-polarised, light settings) on 16 vCPUs, summing to 4.2 min.", "r²SCAN relaxation, 2 runs (15 atoms, 4 steps): 17 s (5×5×5 k-mesh) and 35 s (300 k-points) on 16 vCPUs (AMD EPYC).", "r²SCAN single point with band energies (15 atoms, 5×5×5 k-mesh, bands at 168 k-points): 20 s on 16 vCPUs (AMD EPYC).", "Together these used 89 vCPU-minutes."]}}